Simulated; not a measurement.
{"formula": "Mn3Sn2S2", "space_group": "R-3m", "property": "band gap", "method": {"name": "HSE06, without phonons or spin–orbit coupling", "program": "dft", "known_error": "In our tests HSE06 left no gap in two magnets that are measured to have one of about 1 eV or more."}, "notes": ["The calculation keeps the crystal's symmetry, so it could miss a gap that needs orbitals or charges to order, or atoms to pair.", "The remaining notes are on the crystal's structure and ground state.", "r²SCAN can give a metal moments that are too large, or that the real one lacks, and can choose the wrong order.", "r²SCAN's large moments on Mn made several metals' volumes over 5% too large in our tests."], "caution": "The crystal's structure or ground state is in some doubt; see the notes after the results.", "values": {"band_gap_eV": 0.0}, "structure": {"cell": {"a": 5.918, "c": 13.433}, "sites": [["Mn", "9d", 0.5, 0, 0.5], ["Sn", "3a", 0, 0, 0], ["Sn", "3b", 0, 0, 0.5], ["S", "6c", 0, 0, 0.2814]], "relaxed_in": "r²SCAN", "starting_structure": "a calculated one from the Alexandria database"}, "ground_state": {"method": "r²SCAN", "program": "dft", "energy_above_hull_meV_per_atom": 239, "band_gap_eV": 0.0, "band_gap_with_spin_orbit_eV": 0.0, "magnetic_order": "ferromagnetic", "kind_of_order_is_decided_in_this_method": false}, "notes_on_the_results": {"notes": ["It isn't counted as a half-metal in HSE06: the minority spin has a gap of 0.22 eV, but the Fermi level lies at or beyond its lower edge.", "The remaining notes are on the crystal's structure and ground state.", "The magnetic order is undecided, since the lowest states are too close to rank with confidence."]}, "run_times": {"this_property": ["HSE06 single point with band energies, 2 runs (7 atoms, 5×5×5 k-mesh, bands at 11 k-points, spin-polarised): 31 to 48 s each on 16 vCPUs (AMD EPYC).", "PBEsol+U single point, 2 runs (7 atoms, 3×3×3 k-mesh, spin-polarised): 4 to 9 s each on 4 vCPUs (Intel Xeon).", "PBEsol+U search for the lowest filling of the orbitals (7 atoms, 3×3×3 k-mesh, spin-polarised, light settings): 8 s on 4 vCPUs (Intel Xeon).", "Together these used 22 vCPU-minutes."]}}